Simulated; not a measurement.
{"film": "amorphous InGaZnO₄", "defect": "one F in place of an O", "series": "F atoms in place of O in amorphous InGaZnO₄, from site to site", "method": "Plane-wave PAW DFT in our DFT code, at the one k-point (¼, ¼, ¼) and at the film's own fixed lattice. r²SCAN found the structures, with the middle of a smooth cutoff at 330 eV in the searches and then at 540 eV. HSE06, DD-PBE0 and HISS are single points at those structures, at 510 eV. DD-PBE0 has 1/ε∞ = 0.276 of exact exchange, by the film's calculated ε∞, and HISS is a double range-separated hybrid. An even number of electrons was relaxed without spin, and then tested for a lower magnetic state in r²SCAN, but not in the hybrids. \"HSE06, relaxed\" is no single point, but has each structure converged again in HSE06. At each charge DFT relaxed starting structures about the site. Where a first round of those gave a form of the wanted sort, with an even number of electrons, a learned potential proposed more. The lowest form of that sort was taken, which needn't be the lowest in the cell. Where hops were searched, it then settled, step by step, into any lower minimum that it reaches with its charge kept, either over less than 0.2 eV or, if that minimum is no hop away, by a way no higher than its lowest hop. The film wasn't annealed about it. At +1 it's the ion F⁻ at the chosen O's site, or within 2.5 Å of it. At −1, r²SCAN searched for a form that traps two further electrons on metals, of which one lies within 4.2 Å of that site or of the ion. Where there is none, or the level (+1/−1) lies over the conduction edge, it's a shallow donor as far as this search shows, and any such trap is at most metastable. Its starts had the ion at or beside its site, so that form and level are for an ion that has had no time to diffuse away. Parting into a neutral vacancy and a distant ion is often lower, and is estimated apart, where both were calculated. That adds the vacancy's formation energy to that of the added ion that is its cell's lowest in r²SCAN, with no interaction or barrier. Charge 0 wasn't searched, since all three traps of one electron that we tested gave it to the band in a larger cell. A formation energy has the Fermi level at the same method's conduction edge, counts F from ½F₂ and O from ½O₂ at rest, and has Kumagai and Oba's correction for a charge's images. A level (q/q′) is the Fermi level at which those charges' lowest forms tie. Unless they say otherwise, levels are counted from the same method's conduction edge in the perfect cell, with its atoms at rest, so a positive one is in the band. The valence edge is that cell's highest filled level, and a level under it means that the holes would rather be in the band. Two charges' forms may lie at different places, and what is calculated from both then includes the energy of that move. The edges are from a 2×2×2 mesh through Γ. Electrons that spread over more than a quarter of the atoms are the band's, and give no value. Atoms' charges and spins, lengths and harmonic wavenumbers are r²SCAN's, the last with all but the defect's own atoms held. A free energy adds the ideal gases, those atoms' modes and an O₂'s spin states, less the chosen O's three modes for each O of the film that those atoms include or replace, and no other change in the film's vibrations or edges. To see whether the glass itself had relaxed, each of r²SCAN's forms was undone and relaxed, which can miss a gain. A form one hop away wasn't, and may include one. It's the end of a hop that was recorded, and others may end lower. In, Ga and Zn count as bonded to O, F or N within 2.65, 2.35 and 2.5 Å, and to Cl within 0.35 more. Two anions are bonded within 2.1 Å, or 2.3 with Cl. A metal's count of O leaves out an added O₂. Its bond to O is broken or made if it passes that length by 0.15 Å on both sides. Coordinates are in Å from the middle of the defect's anions, or from the O that has most of a lone hole, as are a form's distances to the chosen site and to other forms. The film's change leaves out any atom that is added or taken out, with its bonds.", "film's_making": "The film is modelled by 8 cubic, periodic and stoichiometric cells of 168 atoms, with no surface and no hydrogen of their own. A learned potential cooled each from a melt, at 10 K/ps from 1,900 to 700 K, at no pressure. r²SCAN relaxed the cells to zero pressure, though a cube keeps a shear stress of about 1 GPa, and aged them: it put a vacancy (neutral, and +2) or a proton at each O, or a hydride beside each metal atom, relaxed, undid that and relaxed again, and kept any form that was over 0.04 eV lower with no O–O or metal–metal bond. A wider search can still find lower ones. A sputtered or ALD film isn't made so, and its structure may differ.", "known_errors": "At 30 sites of ten such defects in three compositions, r²SCAN's search was repeated with up to twice the starts and other random shakes. Of their 55 forms, 51 kept their energy within 0.05 eV. The other four differed by 0.3 to 0.5 eV (20 to 35% of r²SCAN's mean gap), two each way, so a search can miss a lower form. The two that fell were among the five traps beside F or Cl, so the level (+1/−1) may well be too high, there by 0.15 eV. In cells four times as large, relaxed again in r²SCAN at the lower cutoff and with no new search, 55 formation energies moved by 0.13 eV, and 39 levels by 0.12 (root mean squares; both about 9% of that gap). Those of charged added O, of two holes and of two trapped electrons moved by up to 0.5. At the same structures, 16 r²SCAN levels differed in VASP by 0.04 eV, and 47 formation energies by 0.08 (root mean squares; 3 and 6% of that gap). From each method's conduction edge, 27 two-electron levels of added O, and of N, F or Cl in an O's place, lay on average 0.60 eV higher in r²SCAN than in the RPA with G₀W₀'s edge, and 0.42 higher in HSE06 (20 and 14% of G₀W₀'s gap). DD-PBE0's and HISS's differed from the RPA's by 2 and 4% of it (root mean squares).", "lab_check": "No energy or level of this defect in an amorphous film was compared with a measurement, so those and their trends with composition are unchecked. In crystals, the enthalpies of making ZnF₂ and GaF₃ from their metals' oxides and F₂, with O₂ given off, were compared with measured ones, at 298 K and with r²SCAN's harmonic modes. HSE06's were 2.5% off (0.05 eV for each F; a root mean square), within our bar of 0.2 eV, r²SCAN's and DD-PBE0's 3%, and HISS's 6%. In crystalline In₂O₃ and ZnO, r²SCAN's search found no form that traps further electrons. That agrees with measured films of In₂O₃ and (Mg,Zn)O, in which F is a shallow donor, though most of their F gives no carrier. HSE06's gap of amorphous InGaZnO₄ is 21% under measured ones, and DD-PBE0's and HISS's are 8 to 9% over.", "cell": {"atoms": "In24 Ga24 Zn24 O96", "side_Å": 12.92, "film's_density_g/cm³": 5.84}, "site": "cell 8, site 114 (Ga2Zn), an O that was chosen at random, apart from its cell's others", "that_O_in_the_perfect_film": {"its_metals_(and_how_many_O_each_has)": "Ga at 1.83 Å (4 O), Ga at 1.85 Å (4 O), Zn at 1.96 Å (4 O)", "Bader_charge_e": -1.29, "electron's_potential_energy_over_the_mean_at_O_eV": -0.32, "atoms_within_3.5_Å_of_it_xyz": "O 0.00 0.00 0.00; Ga 1.71 0.60 0.23; Ga -1.37 0.87 0.89; Zn -0.77 0.32 -1.78; O -2.12 1.69 -0.66; O 1.72 2.36 -0.39; O 2.86 -0.64 -0.51; O -0.82 1.85 2.26; O -2.20 -0.93 -1.96; O -2.84 -0.06 1.35; O 2.23 1.16 1.92; O 0.64 -3.07 0.59; O -0.33 1.80 -2.87"}, "cell's_gap_eV": {"r²SCAN": 1.45, "HSE06": 2.57, "DD-PBE0": 3.51, "HISS": 3.45, "HSE06, relaxed": 2.63}, "calculated_static_permittivity_in_the_correction": 13.1, "charges": [{"charge": "+1", "starting_structures": "23", "it_is": "a fluoride ion", "its_anions": [{"atom": "F", "its_metals_(and_how_many_O_each_has)": "Ga at 1.85 Å (3 O), Zn at 2.02 Å (3 O)", "Bader_charge_e": -0.77}], "from_the_chosen_site_Å": 0.05, "film's_change": {"furthest_move": "Ga by 0.87 Å", "move_over_0.5_Å": "2 Ga", "bonds_broken": "1 Ga–O", "bonds_made": "2 Ga–O"}, "atoms_within_3.5_Å_xyz": "F 0.00 0.00 0.00; Ga 1.72 0.64 0.25; Zn -1.06 0.42 -1.67; Ga -2.08 1.36 1.16; O 2.76 -0.65 -0.51; O 1.64 2.37 -0.37; O -2.28 1.72 -0.67; O -0.71 1.96 2.08; O -2.24 -1.01 -1.86; O 2.20 1.17 1.94; O 0.48 -3.13 0.58; O -2.89 -0.19 1.43; O -0.40 1.78 -2.80", "its_own_atoms'_wavenumbers_cm⁻¹": [470, 271, 178], "formation_energy_eV": {"r²SCAN": -0.48, "HSE06": -0.25, "DD-PBE0": 0.15, "HISS": 0.15, "HSE06, relaxed": -0.22}, "of_which_the_images'_correction_in_r²SCAN_eV": 0.11, "to_add_for_a_free_energy_eV": {"against": "1 bar of F₂ and 0.2 bar of O₂", "100 °C": -0.08}}, {"charge": "−1", "starting_structures": "45, of which 24 shared their charge with a band, or had no bond to hold it", "it_is": "a fluoride ion, with two electrons trapped near it", "its_anions": [{"atom": "F", "its_metals_(and_how_many_O_each_has)": "Ga at 1.96 Å (3 O), Ga at 2.05 Å (4 O)", "Bader_charge_e": -0.8}], "trapped_electrons": {"of_the_highest_filled_level": "Ga with 3 O has 14% (and gains 0.64 e), Zn with 3 O has 10% (and gains 0.28 e), Ga with 3 O has 9% (and gains 0.32 e)", "closest_of_those_metals": "Zn–Ga at 2.56 Å, against 2.78 in the perfect film"}, "from_the_chosen_site_Å": 2.36, "film's_change": {"furthest_move": "Ga by 0.39 Å"}, "atoms_within_3.5_Å_xyz": "F 0.00 0.00 0.00; Ga -0.33 1.72 -0.88; Ga 1.25 -1.52 0.56; O 1.99 -0.17 1.60; O -2.14 1.40 -0.57; O 1.51 -1.87 -1.29; Zn -2.26 0.85 1.33; O -0.02 -2.42 1.61; O 0.06 2.95 0.39; O -0.94 1.01 2.87; Zn 1.03 0.68 3.03; O -2.85 -1.03 1.29; O -2.37 -1.52 -1.71; Ga 2.27 1.77 -1.72", "its_own_atoms'_wavenumbers_cm⁻¹": [394, 217, 184], "trapped_electrons'_Kohn–Sham_level_from_the_conduction_edge_eV": {"r²SCAN": -1.15, "HSE06": -1.89, "DD-PBE0": -2.78, "HISS": -2.56, "HSE06, relaxed": -1.89}, "formation_energy_eV": {"r²SCAN": 1.06, "HSE06": 0.95, "DD-PBE0": 0.58, "HISS": 0.83, "HSE06, relaxed": 0.92}, "of_which_the_images'_correction_in_r²SCAN_eV": 0.09, "to_add_for_a_free_energy_eV": {"against": "1 bar of F₂ and 0.2 bar of O₂", "100 °C": -0.09}}], "between_the_charges'_forms_in_r²SCAN_Å": {"+1 and −1": 2.4}, "levels_from_the_conduction_edge_eV": {"(+1/−1)": {"r²SCAN": 0.77, "HSE06": 0.6, "DD-PBE0": 0.22, "HISS": 0.34, "HSE06, relaxed": 0.57}}, "stablest_of_these_charges_at_the_conduction_edge,_before_any_hop": {"r²SCAN": "+1", "HSE06": "+1", "DD-PBE0": "+1", "HISS": "+1", "HSE06, relaxed": "+1"}, "those_methods_agree_on_it": true, "formation_energy_of_this_site's_bare_vacancy,_before_any_settling_elsewhere,_by_charge_eV": {"+2": {"r²SCAN": 3.78, "HSE06": 3.96, "DD-PBE0": 4.79, "HISS": 4.95, "HSE06, relaxed": 3.98}, "0": {"r²SCAN": 4.03, "HSE06": 3.9, "DD-PBE0": 3.97, "HISS": 4.35, "HSE06, relaxed": 3.9}}, "energy_of_filling_it_from_½F₂,_with_electrons_at_the_conduction_edge_eV": {"from charge 0 to +1": {"r²SCAN": -4.51, "HSE06": -4.15, "DD-PBE0": -3.82, "HISS": -4.21, "HSE06, relaxed": -4.12}, "from charge +2 to +1": {"r²SCAN": -4.26, "HSE06": -4.21, "DD-PBE0": -4.64, "HISS": -4.8, "HSE06, relaxed": -4.2}}, "if_it_parts_into_that_vacancy_and_a_distant_ion": {"added_ions_compared_in_this_cell": 4, "formation_energy_of_the_lowest_at_−1_eV": {"r²SCAN": -3.44, "HSE06": -3.54, "DD-PBE0": -4.01, "HISS": -4.3, "HSE06, relaxed": -3.57}, "its_sum_with_the_neutral_vacancy's_eV": {"r²SCAN": 0.58, "HSE06": 0.37, "DD-PBE0": -0.04, "HISS": 0.05, "HSE06, relaxed": 0.34}, "that_sum_over_the_searched_form_at_−1_eV": {"r²SCAN": -0.47, "HSE06": -0.58, "DD-PBE0": -0.62, "HISS": -0.78, "HSE06, relaxed": -0.58}, "level_(+1/−1)_with_that_sum,_from_the_conduction_edge_eV": {"r²SCAN": 0.53, "HSE06": 0.31, "DD-PBE0": -0.09, "HISS": -0.05, "HSE06, relaxed": 0.28}}, "repeats": [{"method": "Exact exchange with RPA correlation in our DFT code, on r²SCAN's orbitals, with a screening cutoff of 200 eV and at the same k-point and structures. The program warns of so coarse a mesh, but in one InGaZnO₄ cell a 2×2×2 one moved a level and two barriers of vacancies or H by under 0.01 eV (about 1% of a barrier). The gap and the edge are G₀W₀'s, on r²SCAN, with a 2×2×2 mesh and a screening cutoff of 100 eV, and the images' correction is r²SCAN's.", "cell's_gap_eV": 3.02, "level_(+1/−1)_from_the_conduction_edge_eV": 0.26}], "notes": ["At charge +1, this is the form into which it settled while its hops were searched, 0.02 eV under the first search's lowest in r²SCAN. ", "At charge −1 the ion lies 2.4 Å from its site, so that form may be better seen as an added ion near a neutral vacancy.", "At charge +1, the film doesn't go back once the defect is undone, but in r²SCAN stays 0.06 eV over where it began.", "In r²SCAN, HSE06, DD-PBE0, HISS and relaxed HSE06 it's a shallow donor here, unless the ion can leave its site behind, and this form at −1 is at most metastable."], "note_on_the_runs": "A run of rough relaxations has up to four, with the time of all and the steps of the longest.", "run_times": ["rough r²SCAN relaxations of a search, in our DFT code, 29 runs (168 atoms): 124 to 2,503 s each on 4 vCPUs (AMD EPYC, Intel Xeon).", "relaxations with a learned potential, and not DFT (168 atoms): 6 s on one shared H100.", "r²SCAN relaxation and single point, in our DFT code, 4 runs (168 atoms): 243 to 404 s each on 8 vCPUs (Intel Xeon).", "single points in HSE06, DD-PBE0, HISS, with the search for lower states, in our DFT code, 3 runs (168 atoms): 45 to 85 s each on one H100.", "HSE06 relaxation and single point, in our DFT code, 3 runs (168 atoms): 26 to 32 s each on one H100.", "r²SCAN force constants by finite differences, in our DFT code, 4 runs (168 atoms): 231 to 897 s each on 8 vCPUs (AMD EPYC, Intel Xeon).", "the molecule F₂ in each method, with its modes, in our DFT code (2 atoms): 120 s on 8 vCPUs (AMD EPYC).", "the molecule O₂ in each method, in our DFT code (2 atoms): 231 s on 8 vCPUs (AMD EPYC).", "single point with r²SCAN, then GW, in our DFT code (168 atoms): 36 s on one H200.", "single point with r²SCAN, then the RPA, in our DFT code, 3 runs (168 atoms): 97 to 103 s each on one H100.", "rough r²SCAN relaxations of a search, in our DFT code (168 atoms): 45 s on 8 vCPUs (AMD EPYC).", "r²SCAN relaxation and single point, in our DFT code (168 atoms): 18 s on one H100.", "single points in HSE06, DD-PBE0, HISS, with the search for lower states, in our DFT code (168 atoms): 57 s on one H200.", "HSE06 relaxation and single point, in our DFT code (168 atoms): 29 s on one H200.", "single points in r²SCAN, HSE06, DD-PBE0, HISS, with the search for lower states, in our DFT code (168 atoms): 133 s on one H100.", "single points in HSE06, with the search for lower states, in our DFT code (168 atoms): 36 s on one H200."]}